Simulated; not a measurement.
{"formula": "LaScSi", "space_group": "P4/nmm", "property": "Bader charges", "method": {"name": "r²SCAN, with Bader's analysis of the density", "program": "our DFT code", "known_error": "In our tests on over 100 crystals, our DFT code's and VASP's mean charges of an element differed by 0.01 e in the median, and by about 0.3 e at most, in perchlorates, where our DFT code's match a calculation with all the electrons."}, "notes": ["A Bader charge is not an oxidation state: in a salt it's usually smaller, and in an alloy it also counts how the atoms share the space.", "Our own script averages the atoms' charges, and gives any maximum of the density on a bond between two like atoms of a non-metal or metalloid to those atoms.", "Electrons between the atoms, as in an electride, count as an atom's unless the density has a maximum there.", "The remaining notes are on the crystal's structure and ground state.", "r²SCAN can give a metal moments that are too large, or that the real one lacks, and can choose the wrong order."], "structure": {"origin_choice": 2, "cell": {"a": 4.38, "c": 7.994}, "sites": [["La", "2c", 0.25, 0.25, 0.3581], ["Sc", "2a", 0.75, 0.25, 0], ["Si", "2c", 0.25, 0.25, 0.7722]], "relaxed_in": "r²SCAN", "starting_structure": "a calculated one from the Alexandria database"}, "values": {"mean_charges_e": {"La": 1.14, "Sc": 1.26, "Si": -2.39}, "mean_basin_volumes_Å3": {"La": 27.3, "Sc": 13.8, "Si": 35.6}}, "ground_state": {"method": "r²SCAN", "program": "our DFT code", "energy_above_hull_meV_per_atom": 0, "magnetic_order": "ferromagnetic"}, "run_times": {"this_property": ["Our DFT code, r²SCAN single point with Bader charges (6 atoms, 576 k-points, spin-polarised): 65 s on 4 vCPUs (Intel Xeon)."]}}